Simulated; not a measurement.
{"formula": "SrIrO3", "space_group": "Pnma", "property": "plasma frequency and Fermi velocity", "method": {"name": "r²SCAN", "program": "The DFT code and BoltzTraP2 26.3.1", "known_error": "In our tests on 28 metals, its plasma frequencies missed the measured ones by 13% in the median and were mostly too high, most of all in the magnets Fe and FeSn, at 1.7 and 2.6 times the measured."}, "notes": ["BoltzTraP2 interpolated the bands from 2448 irreducible k-points. The sums over the Fermi surface are at 300 K, without spin–orbit coupling. The plasma frequency is Drude's, unscreened. All electrons are taken to have one mean free path λ, which isn't calculated. Correlations that make electrons heavier are left out.", "These are the figures of the magnetic order that is given, and can change much with that order.", "The remaining notes are on the crystal's structure and ground state.", "A real form can lie above another if it is made at high pressure or temperature. DFT can also misrank two forms, as r²SCAN puts rutile above anatase, and hcp Co above bcc.", "Without a U, r²SCAN can turn an insulating oxide or halide with moments into a metal.", "r²SCAN can give a metal moments that are too large, or that the real one lacks, and can choose the wrong order."], "caution": "The crystal's structure or ground state is in some doubt; see the notes after the results.", "structure": {"cell": {"a": 5.589, "b": 7.888, "c": 5.58}, "sites": [["Sr", "4c", 0.0378, 0.25, 0.4934], ["Ir", "4a", 0, 0, 0], ["O", "4c", 0.4876, 0.25, 0.5747], ["O", "8d", 0.2082, 0.5383, 0.7081]], "relaxed_in": "r²SCAN", "starting_structure": "a calculated one from the Materials Project"}, "values": {"plasma_frequency_eV": 2.14, "rms_fermi_velocity_1e5_m_per_s": 2.31, "resistivity_times_mean_free_path_1e-16_ohm_m2": 27.1, "lowest_plasma_frequency_eV": 2.09, "highest_plasma_frequency_eV": 2.17, "resistivity_times_mean_free_path_along_best_axis_1e-16_ohm_m2": 26.1, "resistivity_times_mean_free_path_along_worst_axis_1e-16_ohm_m2": 27.7, "spin_polarisation_of_current_percent": -98}, "ground_state": {"method": "r²SCAN", "program": "dft", "energy_above_hull_meV_per_atom": 50, "magnetic_order": "ferromagnetic"}, "notes_on_the_results": {"notes": ["The plasma frequency is 2.17 eV along b, 2.15 along a and 2.09 along c, with a root mean square of 2.14.", "The resistivity times λ is 26.1 × 10⁻¹⁶ Ω m² along a, 27.5 along b and 27.7 along c, with a harmonic mean of 27.1.", "The mean plasma frequency is 0.21 eV for the majority spin and 2.13 eV for the minority spin, which add in squares. In these sums the two spins have 0.02 and 0.38 states per eV and atom, with root-mean-square velocities of 1.01 and 2.36 × 10⁵ m/s. With one relaxation time, the current's spin polarisation is 98%, in favour of the minority spin.", "The remaining notes are on the crystal's structure and ground state.", "The crystal lies 50 meV per atom above another structure of this formula, one built by analogy with a form of CaIrO₃, in space group Cmcm.", "The moments vanish in a run with spin–orbit coupling, so the magnetic order that is given may exist only without it."]}, "run_times": {"this_property": ["r²SCAN single point with band energies, 14 runs (20 atoms, 400 k-points, spin-polarised): from 43 s (bands at 64 k-points) to 2.1 min (bands at 320 k-points) on 16 vCPUs, summing to 19 min.", "BoltzTraP2, band interpolation and Boltzmann transport, 5 runs (20 atoms): from 3 s (17 bands, 64 irreducible k-points) to 34 s (17 bands, 2,448 irreducible k-points) on 4 vCPUs (Intel Xeon), summing to 52 s.", "Together these used 5.2 vCPU-hours."]}}